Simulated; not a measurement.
{"fragment": "SiF3", "formula": "SiF3", "face": "Mo₃Si(110)", "about": "Part of a network of reactions for the thermal atomic layer deposition of Mo3Si on itself. The slab was cut from the crystal at rev-vdW-DF2's lattice (a = 4.891 Å), and is 6.7 Å thick, with its lowest 44% of atoms held and Si outermost. In rev-vdW-DF2 it had the lowest surface energy of 15 endings of 5 low-index faces that aren't polar, each in its smallest cell, at chemical potentials midway between those of the film's equilibria with its two neighbouring solids. In rev-vdW-DF2's tests of this slab with Cl, CO and an adatom, a finer k-mesh than the energies' moved an energy of adsorption by up to 0.008 eV (0.5%), a wider cell (where the site was the same) by 0.005 eV (0.3%), and more held layers by 0.05 eV (3.1%), where the percentages are of those energies' mean size.", "method": "Plane-wave PAW DFT. rev-vdW-DF2 made the structures and vibrations, from starts that learned potentials proposed, and r²SCAN+rVV10, optB88-vdW and RPBE are single points on those structures. optB88-vdW is close kin to rev-vdW-DF2, so their agreement shows little, and RPBE has no dispersion, so it binds large fragments too weakly. A star marks what is adsorbed. Each fragment is alone in its cell on a clean face, where a film that grows is crowded and rough. Energies are electronic, with no zero-point energy unless they say so. The slab is Mo48Si24, with its lowest 32 atoms held, in a cell of 1.35 nm² by 22.5 Å, with a dipole correction. Its k-mesh is 2×2 shifted for structures and 3×3 shifted for energies, which are extrapolated from a Gaussian smearing of 0.2 eV. Each energy had a search for lower electronic states. rev-vdW-DF2's also tested for a magnet, and the other methods have spin only where it found one. Free molecules and solids were relaxed in rev-vdW-DF2 too, in cells and meshes of their own, and each method has one cutoff for them and the slab. Atoms count as bonded within 1.22 times the sum of their covalent radii plus 0.1 Å, and hollows of different stacking aren't told apart. Wavenumbers are with the slab held still, so by the reduced mass the stretch of a bond to one of its atoms is too low, by up to about half where that atom is much the lighter.", "search": "The learned potential PET-MAD relaxed 112 starts, which were made by docking it at random sites. It then tried 64 changes to the lowest. Another learned potential relaxed 144 more starts. DFT relaxed 5 of the proposed structures.", "known_errors": ["Against 9 binding energies of H, O and small molecules on Ru, Rh and Ir, derived from measurements, the mean absolute error was 0.33 eV (29% of the mean size) in rev-vdW-DF2, 0.49 (43%) in r²SCAN+rVV10, 0.33 (29%) in optB88-vdW and 0.29 (25%) in RPBE. In rev-vdW-DF2, all of them were too strong. RPBE's error is mostly that of NH₃ and two alkanes, which it binds too weakly or not at all. In rev-vdW-DF2, 7 differences between them of over 0.2 eV (0.61 on average) were 25% off, and 100% had the right sign. So rev-vdW-DF2 missed our pass mark (0.2 eV and 25%, with differences under 50% off and 85% right in sign). Trends between faces are barely tested. No measured case had a halogen, a precursor or a large ligand, or was on Mo or a compound.", "A random 75 early fragments were searched again, about three times as hard and from another seed. In rev-vdW-DF2 that found a state over 0.1 eV lower (3% of a mean formation energy) in 6 of them, by at most 0.8 eV. The larger ones among them had had about 50 to 65 starts on PET-MAD, where later ones have 112."], "first_starts_that_became_something_else_on_PET-MAD": {"SiF2* + F*": 2}, "formation_energy_eV": {"reaction": "3 HF(g) + SiH4(g) → SiF3* + 3.5 H2(g)", "rev-vdW-DF2": -4.6, "r²SCAN+rVV10": -4.83, "optB88-vdW": -4.8, "RPBE": -3.78, "range": "1.05 eV, 23% of their mean size (0.23 eV without RPBE)", "signs": "agree"}, "in_rev-vdW-DF2": {"bonded": "Si to 1 Mo", "bonds_to_the_slab_Å": {"Si2–Mo(s)": [2.54]}, "own_bonds_Å": {"F1–Si2": 1.62, "Si2–F3": 1.62, "Si2–F4": 1.62}, "bader_charge_e": -0.36, "bader_charges_e": {"F1": -0.87, "Si2": 2.24, "F3": -0.87, "F4": -0.86}, "work_function_eV": {"clean": 4.7, "with_it": 5.53}, "d_band_centre_of_the_bonded_atoms_when_clean_eV": -0.28, "largest_move_of_a_slab_atom_Å": 0.15, "wavenumbers_cm-1": "30 31 45 149 159 169 290 299 418 756 824 833", "poses_and_their_eV_above_it_on_the_structures_mesh": [["Si to 1 Mo", 0.0], ["Si to 1 Mo; F to 1 Mo", 0.1], ["Si to 1 Si", 0.34]], "structure_Å": "F1 0.00 0.00 2.82; Si2 -0.63 1.29 2.07; F3 -2.05 1.45 2.82; F4 0.25 2.53 2.65; Mo(s) -0.67 1.24 -0.46"}, "run_times": ["a search for a fragment's poses with the learned potential PET-MAD (76 atoms): 341 s on 16 vCPUs (AMD EPYC).", "relaxations with a learned potential, and not DFT (76 atoms): 22 s on one shared H100.", "rev-vdW-DF2 relaxation of a slab, 6 runs (72 to 76 atoms): 31 to 202 s each on 16 vCPUs (AMD EPYC).", "rev-vdW-DF2 single point on a slab, with a search for lower electronic states, 3 runs (72 to 76 atoms): 19 to 395 s each on 16 vCPUs (AMD EPYC).", "r²SCAN+rVV10 single point on a slab, with a search for lower electronic states, 2 runs (72 to 76 atoms): 95 to 156 s each on 16 vCPUs (AMD EPYC).", "optB88-vdW single point on a slab, with a search for lower electronic states, 2 runs (72 to 76 atoms): 30 to 84 s each on 16 vCPUs (AMD EPYC).", "RPBE single point on a slab, with a search for lower electronic states, 2 runs (72 to 76 atoms): 39 s each on 16 vCPUs (AMD EPYC).", "rev-vdW-DF2 force constants of an adsorbate by finite differences in the DFT code (76 atoms): 518 s on 16 vCPUs (AMD EPYC)."]}